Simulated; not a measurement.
{"case": "Mo in place of Ti at the interface of C54-TiSi₂(111) on Si(001)", "method": "The results below are calculated by density functional theory, and not measured. Each follows the name of its functional. The learned potential PET-MAD relaxed 249 starting structures. From its lowest, r²SCAN in our DFT code (PAW, 500 eV, Gaussian smearing of 0.1 eV) relaxed 10 to 0.02 eV/Å on a shifted 3×2 k-mesh, and gave the listed sites' values on 6×4. The slab has a dipole correction. Its two ends are held, at the distance that PET-MAD's relaxation or else the clean cell gave, unless r²SCAN's stress across it was over 0.3 GPa and so reset that. HSE06, also in our DFT code, ran on the whole cell at r²SCAN's structures. Its value is its difference from r²SCAN on 3×2, added to r²SCAN's. Taking that on 2×1 instead moves the energies and shifts that are given by up to 0.02 eV. For 3 of HSE06's sites our DFT code warned that a state with a gap or unpaired electrons might lie lower, which wasn't pursued. Band edges are the bulk crystal's in the same functional, placed in the cell by the potential at its atoms. For the lower density, only each region's lowest site, and any undistorted rival of a distorted one, were relaxed again by r²SCAN in a wider cell, with spin where they had it and values on 3×3. The meshes leave a change of under about 0.03 eV between the densities unresolved. A site has spin only where a moment is given. Nothing has spin–orbit coupling.", "check_against_measurements": "This method failed its check against measurements: r²SCAN missed 14 segregation and partition energies at silicides and germanides by 0.46 eV (root mean square), against 0.28 eV for guessing zero, though nearly all of those rest on one study each and about half weren't at equilibrium. Its shifts at the lowest site missed 22 measured changes in the effective barrier, mostly at unknown densities of dopant, by 0.26 eV, against 0.29 eV for guessing no change, and had the right sign for only 11 of the 15 that were 0.1 eV or more. No measurement tested the segregation energy from the semiconductor's interior, which site is lowest, the barriers themselves, or any value in HSE06 or at the lower density.", "numerical_checks": "In 24 cases at contacts, r²SCAN single points in VASP came within 0.08 eV of our DFT code's for one segregation energy each and any shift, and a finer k-mesh moved those by up to 0.04 eV. A longer search found no lower site for that energy but for a form of Se in Si that only a dense sheet can take. A slab thinner by a fifth moved four dopants' energies at one contact by up to 0.07 eV from the semiconductor's interior and 0.13 eV from the metal's.", "limits": "This is one ordered interface at 0 K, with one dopant atom in each cell. It has no steps, dislocations, vacancies, clusters or second phases, which can dominate a real sample, and nothing tests whether so much of the dopant would dissolve.", "interface": "Calculated figures here are r²SCAN's, unless another method is named. C54-TiSi₂ (space group Fddd, with a = 8.23, b = 4.78 and c = 8.52 Å before straining) is laid with its (111) face on Si(001), and its [1 0 −1] direction along the semiconductor's [1 1 0]. The semiconductor has r²SCAN's own lattice, and the contact is strained to fit it, by −2.5% along that direction and +1.2% across it, with a shear strain of 1.3%. That leaves it under a mean compression of 1.7 GPa, which a relaxed film lacks. That stress raises a dopant's energy inside the contact by about 0.05 eV for each 5 Å³ that it adds, and does the opposite for one that shrinks the crystal. This orientation was picked because it fits a small cell, and needn't be the one in which a real film grows. The Si ends in a plane of 6 Si, with 2 bonds between those atoms. The next plane has 1 Si, and the one over it 4 Ti and 3 Si. At the interface, 1 Si lies off the contact's own sites, and is counted with it. The bonds from the semiconductor to the contact, up to 1.2 times the sum of the covalent radii, are 19 Si–Ti of 2.52 to 3.12 Å and 5 Si–Si of 2.36 to 2.57 Å. The slab has 30 Å of the semiconductor under 16 Å of the contact. The contact's far face is held on the strained crystal's sites, and is bare. Hydrogen closes every bond of the semiconductor's far face. The learned potential PET-MAD searched over where each crystal ends and how the two lie, with single atoms of Ti and Si added or removed, and r²SCAN relaxed 10 of its lowest structures. The lowest of those was taken. Short anneals with that potential then found no lower arrangement of the same atoms. The search may have missed a lower structure, and kept only abrupt ones, so any mixing or further reaction of the two crystals is left out. The structure wasn't compared with a measured one.", "definitions": "The segregation energy is that of the cell with Mo on the lowest site found at the interface, less that with it on the lowest found in one side's interior, both in place of Ti. It is negative where the dopant prefers the interface, which reaches from about 4.0 Å under the boundary to 3.9 Å over it. The boundary is the height at which Si, below, meets C54-TiSi₂. The energies in sites count from that lowest site at the interface. Every cell is neutral and has one dopant, so in an interior too the dopants form a sheet. Its carriers can pass to the other side, 1 to 2 nm away, so that reference isn't a bulk crystal's at a set Fermi level. The shift is the doped cell's barrier for electrons less the clean cell's, from the electrostatic potential at the deep atoms of each side, so that it includes any band bending in the first 1 to 2 nm. The barrier for holes changes by as much the other way. A barrier lies between the Fermi level and a band edge of bulk Si, and is negative where the Fermi level is in that band. Mo was also tried in place of Si or as an interstitial, with DFT only where the potential put that near the lowest. Sites that replace different atoms are compared at the chemical potentials that the crystals Si and TiSi₂ set.", "dopant_density_in_1e14_per_cm2": 1.12, "segregation_energy_eV": {"from the interior of C54-TiSi₂": {"r2SCAN": -0.06, "HSE06": -0.07}}, "electron_barrier_shift_eV": {"r2SCAN": -0.02, "HSE06": -0.03}, "lowest_site_at_the_interface": {"relaxed_in": "r2SCAN", "place": "the third atomic layer of C54-TiSi₂", "sort": "in place of Ti", "height_over_the_boundary_A": 1.9, "neighbours": "9 Si at 2.48 to 2.74 Å and 4 Ti at 3.13 to 3.26 Å", "replaces_atom": 182}, "barriers_eV": {"r2SCAN": {"clean": {"for electrons": 0.34, "for holes": 0.44}, "doped": {"for electrons": 0.32, "for holes": 0.46}}, "HSE06": {"clean": {"for electrons": 0.49, "for holes": 0.66}, "doped": {"for electrons": 0.46, "for holes": 0.69}}}, "at_a_lower_density_in_r2SCAN": {"dopant_density_in_1e14_per_cm2": 0.56, "segregation_energy_eV": {"from the interior of C54-TiSi₂": -0.07}, "electron_barrier_shift_eV": -0.01, "neighbours_at_the_interface": "9 Si at 2.48 to 2.74 Å and 4 Ti at 3.14 to 3.27 Å"}, "over_all_sorts_of_site_in_r2SCAN": {"lowest_sort": {"at the interface": "in place of Ti", "inside Si": "as an interstitial", "inside C54-TiSi₂": "in place of Ti"}, "segregation_energy_eV": {"from the interior of Si": -3.76, "from the interior of C54-TiSi₂": -0.06}, "electron_barrier_shift_eV": -0.02}, "sites": [{"relaxed_in": "r2SCAN", "place": "the interior of Si", "sort": "as an interstitial", "height_over_the_boundary_A": -14.2, "neighbours": "10 Si at 2.43 to 2.75 Å", "counts_as_the_interface": false, "energy_eV": {"r2SCAN": 3.76}}, {"relaxed_in": "r2SCAN", "place": "the third atomic layer of C54-TiSi₂", "sort": "in place of Ti", "height_over_the_boundary_A": 1.8, "neighbours": "9 Si at 2.49 to 2.78 Å and 4 Ti at 3.07 to 3.30 Å", "replaces_atom": 152, "counts_as_the_interface": true, "energy_eV": {"r2SCAN": 0.26}, "electron_barrier_shift_eV": {"r2SCAN": -0.02}}, {"relaxed_in": "r2SCAN", "place": "the third atomic layer of C54-TiSi₂", "sort": "in place of Ti", "height_over_the_boundary_A": 1.8, "neighbours": "9 Si at 2.46 to 2.97 Å and 4 Ti at 3.08 to 3.23 Å", "replaces_atom": 162, "counts_as_the_interface": true, "energy_eV": {"r2SCAN": 0.38}, "electron_barrier_shift_eV": {"r2SCAN": -0.01}}, {"relaxed_in": "r2SCAN", "place": "the third atomic layer of C54-TiSi₂", "sort": "in place of Ti", "height_over_the_boundary_A": 1.9, "neighbours": "9 Si at 2.48 to 2.79 Å and 4 Ti at 3.15 to 3.37 Å", "replaces_atom": 172, "counts_as_the_interface": true, "energy_eV": {"r2SCAN": 0.12, "HSE06": 0.15}, "electron_barrier_shift_eV": {"r2SCAN": 0.01, "HSE06": 0.02}}, {"relaxed_in": "r2SCAN", "place": "the third atomic layer of C54-TiSi₂", "sort": "in place of Ti", "height_over_the_boundary_A": 1.9, "neighbours": "9 Si at 2.48 to 2.74 Å and 4 Ti at 3.13 to 3.26 Å", "replaces_atom": 182, "counts_as_the_interface": true, "energy_eV": {"r2SCAN": 0.0, "HSE06": 0.0}, "electron_barrier_shift_eV": {"r2SCAN": -0.02, "HSE06": -0.03}}, {"relaxed_in": "r2SCAN", "place": "the interior of C54-TiSi₂", "sort": "in place of Ti", "height_over_the_boundary_A": 8.4, "neighbours": "10 Si at 2.52 to 2.78 Å and 4 Ti at 3.08 to 3.25 Å", "replaces_atom": 192, "counts_as_the_interface": false, "energy_eV": {"r2SCAN": 0.06, "HSE06": 0.07}}], "change_in_an_electrons_potential_energy": {"about": "In r²SCAN, with the dopant on that lowest site: the median over the other atoms in slices of 4 Å, against the deep atoms of Si.", "height_over_the_boundary_A": [-30, -26, -22, -18, -14, -10, -6, -2, 2, 6, 10, 14], "eV": [0.0, 0.0, 0.0, 0.0, 0.0, 0.0, 0.0, 0.0, -0.02, 0.01, 0.02, 0.02]}, "structures": {"about": "Cartesian positions in Å, both relaxed in r²SCAN. The doped one has the lowest site at the interface, and began from PET-MAD's relaxed structure. Atoms count from 1.", "cell": [[7.6993, 0.0, 0.0], [0.0, 11.5489, 0.0], [0.0, 0.0, 60.6625]], "boundary_z": 38.3, "held_atoms": [1, 2, 9, 10, 17, 18, 25, 26, 33, 34, 41, 42, 49, 50, 51, 52, 53, 54, 55, 56, 57, 58, 59, 60, 203, 204, 205, 206, 219, 220, 221, 222, 235, 236, 237, 238, 251, 252, 253, 254], "clean": ["Si 1.613 9.619 7.873", "Si 1.961 11.544 9.159", "Si 3.881 7.694 10.517", "Si 3.844 9.618 11.877", "Si 5.769 5.768 13.237", "Si 5.772 7.693 14.598", "Si 7.697 3.843 15.958", "Si 7.697 5.767 17.319", "Si 1.613 1.920 7.873", "Si 1.961 3.844 9.159", "Si 3.881 11.543 10.518", "Si 3.844 1.919 11.877", "Si 5.769 9.618 13.237", "Si 5.772 11.542 14.598", "Si 7.697 7.692 15.958", "Si 7.697 9.617 17.319", "Si 1.613 5.769 7.873", "Si 1.961 7.694 9.159", "Si 3.881 3.844 10.517", "Si 3.844 5.769 11.877", "Si 5.769 1.918 13.237", "Si 5.772 3.843 14.597", "Si 7.697 11.542 15.958", "Si 7.697 1.918 17.319", "Si 5.462 9.619 7.874", "Si 5.810 11.544 9.159", "Si 0.032 7.694 10.517", "Si 7.694 9.618 11.877", "Si 1.920 5.768 13.237", "Si 1.922 7.693 14.597", "Si 3.847 3.843 15.957", "Si 3.847 5.767 17.319", "Si 5.462 1.920 7.873", "Si 5.811 3.844 9.159", "Si 0.032 11.543 10.517", "Si 7.694 1.919 11.877", "Si 1.920 9.618 13.237", "Si 1.922 11.542 14.597", "Si 3.847 7.692 15.958", "Si 3.847 9.617 17.319", "Si 5.462 5.769 7.874", "Si 5.810 7.694 9.159", "Si 0.032 3.844 10.517", "Si 7.694 5.769 11.877", "Si 1.920 1.918 13.237", "Si 1.922 3.843 14.597", "Si 3.847 11.542 15.958", "Si 3.847 1.918 17.318", "H 0.140 9.620 7.670", "H 2.180 9.618 6.500", "H 0.139 1.919 7.671", "H 2.179 1.920 6.500", "H 0.139 5.769 7.670", "H 2.180 5.769 6.500", "H 6.028 9.619 6.500", "H 3.989 9.619 7.672", "H 3.989 1.919 7.672", "H 6.028 1.919 6.500", "H 6.028 5.769 6.500", "H 3.989 5.769 7.673", "Si 1.922 1.918 18.679", "Si 1.922 3.842 20.042", "Si 3.847 11.541 21.400", "Si 3.848 1.915 22.763", "Si 5.773 9.617 24.120", "Si 5.771 11.537 25.488", "Si 7.699 7.697 26.848", "Si 7.698 9.619 28.219", "Si 1.932 5.773 29.555", "Si 1.918 7.683 30.941", "Si 3.842 3.825 32.275", "Si 1.922 5.766 18.680", "Si 1.922 7.691 20.041", "Si 3.847 3.842 21.404", "Si 3.848 5.766 22.766", "Si 5.772 1.914 24.126", "Si 5.774 3.837 25.489", "Si 7.696 11.537 26.847", "Si 0.001 1.908 28.211", "Si 1.924 9.614 29.587", "Si 1.938 11.531 30.966", "Si 3.855 7.686 32.285", "Si 1.922 9.616 18.680", "Si 1.923 11.542 20.039", "Si 3.847 7.690 21.402", "Si 3.847 9.617 22.761", "Si 5.773 5.765 24.128", "Si 5.775 7.696 25.483", "Si 0.002 3.836 26.849", "Si 0.001 5.767 28.201", "Si 1.923 1.901 29.579", "Si 1.928 3.847 30.904", "Si 3.872 0.005 32.345", "Si 5.771 1.918 18.679", "Si 5.771 3.842 20.041", "Si 7.696 11.542 21.398", "Si 7.696 1.914 22.763", "Si 1.921 9.619 24.119", "Si 1.923 11.538 25.488", "Si 3.843 7.698 26.831", "Si 3.843 9.607 28.213", "Si 5.761 5.772 29.539", "Si 5.775 7.672 30.925", "Si 7.695 3.896 32.238", "Si 5.772 5.767 18.680", "Si 5.772 7.691 20.041", "Si 7.696 3.840 21.403", "Si 7.696 5.765 22.763", "Si 1.922 1.913 24.123", "Si 1.921 3.838 25.482", "Si 3.847 11.536 26.853", "Si 3.846 1.913 28.212", "Si 5.768 9.608 29.574", "Si 5.761 11.537 30.927", "Si 7.689 7.646 32.308", "Si 5.771 9.616 18.679", "Si 5.771 11.542 20.038", "Si 7.696 7.691 21.402", "Si 7.696 9.619 22.759", "Si 1.921 5.765 24.123", "Si 1.918 7.695 25.477", "Si 3.844 3.836 26.844", "Si 3.842 5.775 28.182", "Si 5.775 1.917 29.570", "Si 5.760 3.863 30.905", "Si 7.678 11.518 32.282", "Si 3.830 5.750 33.620", "Si 5.869 1.981 35.017", "Si 5.734 3.862 36.501", "Si 0.124 11.241 37.838", "Si 3.899 9.591 33.672", "Si 5.705 5.711 35.012", "Si 5.696 7.583 36.441", "Si 7.649 4.513 37.838", "Si 3.860 1.950 33.712", "Si 5.806 9.567 35.093", "Si 5.909 0.021 36.325", "Si 0.091 7.155 37.721", "Si 0.005 5.739 33.724", "Si 1.812 1.990 34.929", "Si 1.864 3.818 36.444", "Si 3.823 0.622 37.142", "Si 7.676 9.575 33.644", "Si 1.980 5.737 35.074", "Si 1.965 7.712 36.377", "Si 3.824 2.926 37.617", "Si 7.666 1.963 33.528", "Si 1.930 9.582 34.946", "Si 1.792 0.007 36.178", "Si 3.771 7.650 37.939", "Ti 1.725 3.331 39.183", "Ti 4.665 9.131 40.071", "Si 3.154 7.198 40.528", "Si 3.262 5.378 38.974", "Si 2.482 4.306 41.379", "Ti 2.464 0.499 42.938", "Ti 5.565 6.344 43.834", "Si 4.046 4.374 44.209", "Si 4.740 5.311 41.680", "Si 3.982 2.467 42.602", "Ti 5.539 0.287 39.170", "Ti 0.909 6.141 40.026", "Si 6.990 4.340 40.477", "Si 7.066 2.334 39.066", "Si 6.293 1.379 41.383", "Ti 6.310 9.157 42.975", "Ti 1.717 3.456 43.843", "Si 0.180 1.515 44.238", "Si 0.859 2.430 41.706", "Si 0.127 11.156 42.688", "Ti 1.539 9.011 39.182", "Ti 4.736 3.364 40.068", "Si 3.208 1.419 40.447", "Si 3.116 11.001 39.068", "Si 2.390 10.050 41.391", "Ti 2.454 6.279 42.959", "Ti 5.562 0.557 43.862", "Si 4.027 10.153 44.234", "Si 4.690 11.066 41.708", "Si 3.981 8.251 42.633", "Ti 5.570 6.324 39.160", "Ti 0.888 0.459 40.163", "Si 7.080 10.033 40.670", "Si 6.706 9.175 38.554", "Si 6.286 7.250 41.322", "Ti 6.304 3.389 42.945", "Ti 1.711 9.206 43.854", "Si 0.184 7.255 44.225", "Si 0.868 8.129 41.669", "Si 0.132 5.358 42.611", "Si 3.283 1.521 45.115", "Ti 3.290 9.270 46.703", "Ti 6.403 3.544 47.595", "Si 4.872 1.588 47.964", "Si 5.558 2.528 45.438", "Si 4.819 11.232 46.355", "Si 4.126 10.286 48.872", "Ti 4.119 6.479 50.450", "Ti 7.243 0.750 51.350", "Si 5.714 10.343 51.711", "Si 6.411 11.287 49.181", "Si 5.654 8.439 50.104", "Si 4.971 7.536 52.580", "Ti 4.974 3.731 54.163", "Si 7.246 8.537 52.907", "Si 6.501 5.692 53.809", "Si 7.137 10.178 45.141", "Ti 7.141 6.381 46.703", "Ti 2.553 0.657 47.596", "Si 1.024 10.248 47.968", "Si 1.709 11.179 45.443", "Si 0.969 8.343 46.348", "Si 0.275 7.399 48.870", "Ti 0.271 3.592 50.449", "Ti 3.393 9.412 51.350", "Si 1.865 7.455 51.710", "Si 2.560 8.399 49.181", "Si 1.805 5.549 50.106", "Si 1.121 4.649 52.580", "Ti 1.124 0.843 54.163", "Si 3.396 5.649 52.907", "Si 2.651 2.805 53.809", "Si 3.284 7.298 45.125", "Ti 3.294 3.498 46.695", "Ti 6.403 9.315 47.602", "Si 4.873 7.357 47.967", "Si 5.558 8.289 45.449", "Si 4.818 5.463 46.340", "Si 4.127 4.511 48.867", "Ti 4.120 0.705 50.452", "Ti 7.243 6.523 51.352", "Si 5.715 4.566 51.711", "Si 6.410 5.513 49.181", "Si 5.655 2.664 50.102", "Si 4.971 1.762 52.580", "Ti 4.974 9.505 54.163", "Si 7.246 2.762 52.907", "Si 6.501 11.466 53.809", "Si 7.133 4.417 45.113", "Ti 7.140 0.613 46.700", "Ti 2.555 6.428 47.599", "Si 1.020 4.477 47.970", "Si 1.712 5.407 45.443", "Si 0.973 2.573 46.355", "Si 0.277 1.624 48.869", "Ti 0.271 9.368 50.449", "Ti 3.395 3.637 51.348", "Si 1.866 1.680 51.710", "Si 2.560 2.625 49.179", "Si 1.805 11.325 50.103", "Si 1.121 10.423 52.580", "Ti 1.124 6.618 54.163", "Si 3.396 11.424 52.907", "Si 2.651 8.579 53.809"], "doped": ["Si 1.613 9.619 7.853", "Si 1.961 11.544 9.138", "Si 3.881 7.694 10.499", "Si 3.846 9.619 11.860", "Si 5.772 5.769 13.221", "Si 5.775 7.694 14.583", "Si 7.701 3.844 15.945", "Si 7.702 5.769 17.308", "Si 1.613 1.920 7.853", "Si 1.961 3.844 9.138", "Si 3.881 11.544 10.499", "Si 3.846 1.919 11.860", "Si 5.772 9.619 13.221", "Si 5.775 11.543 14.584", "Si 7.701 7.694 15.946", "Si 7.702 9.618 17.308", "Si 1.613 5.769 7.853", "Si 1.961 7.694 9.138", "Si 3.882 3.844 10.499", "Si 3.846 5.769 11.860", "Si 5.772 1.919 13.221", "Si 5.775 3.844 14.583", "Si 7.701 11.544 15.946", "Si 7.702 1.920 17.308", "Si 5.462 9.619 7.853", "Si 5.810 11.544 9.139", "Si 0.032 7.694 10.499", "Si 7.696 9.619 11.860", "Si 1.922 5.769 13.221", "Si 1.926 7.694 14.583", "Si 3.851 3.845 15.945", "Si 3.852 5.769 17.308", "Si 5.462 1.920 7.853", "Si 5.811 3.844 9.139", "Si 0.032 11.544 10.499", "Si 7.696 1.919 11.860", "Si 1.922 9.619 13.222", "Si 1.926 11.544 14.583", "Si 3.851 7.694 15.945", "Si 3.852 9.618 17.307", "Si 5.462 5.769 7.853", "Si 5.810 7.694 9.139", "Si 0.033 3.844 10.499", "Si 7.696 5.769 11.859", "Si 1.922 1.919 13.221", "Si 1.926 3.844 14.583", "Si 3.851 11.543 15.945", "Si 3.852 1.920 17.307", "H 0.140 9.620 7.650", "H 2.180 9.619 6.480", "H 0.139 1.919 7.651", "H 2.179 1.920 6.480", "H 0.139 5.769 7.650", "H 2.180 5.769 6.480", "H 6.028 9.619 6.480", "H 3.989 9.619 7.652", "H 3.989 1.920 7.651", "H 6.028 1.920 6.480", "H 6.028 5.769 6.480", "H 3.989 5.769 7.652", "Si 1.928 1.920 18.670", "Si 1.929 3.844 20.034", "Si 3.855 11.544 21.394", "Si 3.856 1.919 22.758", "Si 5.781 9.620 24.116", "Si 5.780 11.541 25.484", "Si 7.709 7.700 26.847", "Si 7.709 9.623 28.218", "Si 1.944 5.778 29.562", "Si 1.933 7.693 30.946", "Si 3.856 3.827 32.278", "Si 1.927 5.769 18.671", "Si 1.929 7.693 20.033", "Si 3.854 3.844 21.397", "Si 3.856 5.769 22.760", "Si 5.781 1.918 24.122", "Si 5.784 3.842 25.487", "Si 7.706 11.540 26.845", "Si 0.012 1.912 28.210", "Si 1.936 9.620 29.586", "Si 1.951 11.536 30.968", "Si 3.871 7.697 32.293", "Si 1.928 9.618 18.671", "Si 1.929 11.544 20.032", "Si 3.854 7.693 21.395", "Si 3.855 9.619 22.755", "Si 5.782 5.768 24.124", "Si 5.785 7.699 25.481", "Si 0.013 3.841 26.849", "Si 0.014 5.772 28.203", "Si 1.935 1.904 29.578", "Si 1.940 3.846 30.908", "Si 3.887 0.012 32.348", "Si 5.777 1.920 18.669", "Si 5.778 3.844 20.033", "Si 7.703 11.545 21.391", "Si 7.704 1.918 22.758", "Si 1.929 9.622 24.115", "Si 1.932 11.542 25.484", "Si 3.853 7.701 26.830", "Si 3.854 9.611 28.211", "Si 5.772 5.777 29.539", "Si 5.787 7.677 30.926", "Si 7.705 3.894 32.239", "Si 5.777 5.769 18.670", "Si 5.778 7.694 20.032", "Si 7.703 3.843 21.395", "Si 7.704 5.768 22.757", "Si 1.930 1.917 24.119", "Si 1.931 3.842 25.479", "Si 3.857 11.539 26.849", "Si 3.857 1.916 28.210", "Si 5.778 9.613 29.574", "Si 5.774 11.542 30.929", "Si 7.700 7.656 32.308", "Si 5.777 9.618 18.670", "Si 5.778 11.544 20.030", "Si 7.703 7.693 21.395", "Si 7.704 9.621 22.753", "Si 1.929 5.769 24.119", "Si 1.927 7.699 25.475", "Si 3.854 3.840 26.842", "Si 3.852 5.779 28.183", "Si 5.785 1.921 29.569", "Si 5.772 3.867 30.904", "Si 7.692 11.522 32.284", "Si 3.835 5.754 33.620", "Si 5.887 1.971 35.039", "Si 5.745 3.877 36.487", "Si 0.243 11.247 37.927", "Si 3.925 9.604 33.685", "Si 5.717 5.720 34.998", "Si 5.707 7.584 36.433", "Si 7.636 4.479 37.867", "Si 3.880 1.954 33.720", "Si 5.833 9.589 35.117", "Si 5.946 0.032 36.396", "Si 0.085 7.175 37.723", "Si 0.015 5.743 33.713", "Si 1.829 1.992 34.931", "Si 1.857 3.824 36.443", "Si 3.836 0.658 37.140", "Si 7.693 9.584 33.650", "Si 1.981 5.744 35.073", "Si 1.968 7.716 36.380", "Si 3.829 2.964 37.601", "Si 7.679 1.963 33.536", "Si 1.949 9.588 34.948", "Si 1.810 0.008 36.182", "Si 3.783 7.639 37.926", "Ti 1.726 3.302 39.187", "Ti 4.642 9.144 40.044", "Si 3.144 7.199 40.515", "Si 3.250 5.372 38.975", "Si 2.478 4.303 41.369", "Ti 2.466 0.495 42.951", "Ti 5.558 6.346 43.823", "Si 4.040 4.383 44.203", "Si 4.735 5.310 41.670", "Si 3.972 2.463 42.616", "Ti 5.521 0.275 39.183", "Ti 0.896 6.128 40.009", "Si 6.993 4.310 40.476", "Si 7.053 2.307 39.069", "Si 6.275 1.374 41.398", "Ti 6.308 9.165 42.960", "Ti 1.713 3.460 43.848", "Si 0.174 1.516 44.235", "Si 0.820 2.465 41.718", "Si 0.123 11.162 42.683", "Ti 1.519 9.014 39.171", "Ti 4.721 3.352 40.072", "Si 3.217 1.394 40.461", "Si 3.051 11.008 39.027", "Si 2.381 10.057 41.379", "Ti 2.446 6.282 42.947", "Ti 5.557 0.555 43.863", "Si 4.024 10.152 44.234", "Si 4.678 11.061 41.712", "Si 3.980 8.250 42.626", "Ti 5.571 6.283 39.152", "Mo 0.868 0.481 40.231", "Si 7.101 10.010 40.650", "Si 6.684 9.177 38.530", "Si 6.278 7.250 41.301", "Ti 6.295 3.388 42.943", "Ti 1.705 9.217 43.842", "Si 0.179 7.261 44.217", "Si 0.856 8.132 41.652", "Si 0.121 5.364 42.603", "Si 3.281 1.523 45.123", "Ti 3.288 9.267 46.701", "Ti 6.399 3.547 47.591", "Si 4.868 1.591 47.962", "Si 5.554 2.528 45.437", "Si 4.815 11.233 46.351", "Si 4.124 10.286 48.869", "Ti 4.118 6.479 50.448", "Ti 7.240 0.751 51.349", "Si 5.713 10.342 51.711", "Si 6.408 11.288 49.178", "Si 5.651 8.442 50.100", "Si 4.971 7.536 52.580", "Ti 4.974 3.731 54.163", "Si 7.246 8.537 52.907", "Si 6.501 5.692 53.809", "Si 7.134 10.176 45.136", "Ti 7.139 6.384 46.698", "Ti 2.549 0.659 47.598", "Si 1.021 10.248 47.967", "Si 1.709 11.179 45.443", "Si 0.965 8.348 46.345", "Si 0.273 7.401 48.866", "Ti 0.269 3.594 50.448", "Ti 3.393 9.412 51.349", "Si 1.864 7.456 51.710", "Si 2.557 8.399 49.182", "Si 1.801 5.553 50.104", "Si 1.121 4.649 52.580", "Ti 1.124 0.843 54.163", "Si 3.396 5.649 52.907", "Si 2.651 2.805 53.809", "Si 3.280 7.303 45.113", "Ti 3.288 3.503 46.691", "Ti 6.400 9.316 47.595", "Si 4.872 7.358 47.963", "Si 5.557 8.289 45.440", "Si 4.817 5.464 46.333", "Si 4.124 4.513 48.863", "Ti 4.118 0.706 50.449", "Ti 7.241 6.526 51.350", "Si 5.714 4.568 51.711", "Si 6.407 5.516 49.179", "Si 5.653 2.666 50.102", "Si 4.971 1.762 52.580", "Ti 4.974 9.505 54.163", "Si 7.246 2.762 52.907", "Si 6.501 11.466 53.809", "Si 7.129 4.416 45.109", "Ti 7.137 0.614 46.696", "Ti 2.551 6.433 47.594", "Si 1.017 4.481 47.968", "Si 1.704 5.414 45.438", "Si 0.968 2.575 46.356", "Si 0.273 1.626 48.867", "Ti 0.268 9.369 50.447", "Ti 3.394 3.639 51.346", "Si 1.864 1.681 51.709", "Si 2.557 2.626 49.179", "Si 1.801 11.327 50.103", "Si 1.121 10.423 52.580", "Ti 1.124 6.618 54.163", "Si 3.396 11.424 52.907", "Si 2.651 8.579 53.809"]}, "run_times": ["r²SCAN relaxation in our DFT code, 11 runs (254 to 255 atoms): 288 to 620 s each on 16 vCPUs (AMD EPYC).", "search of the dopant's sites with the learned potential PET-MAD (254 atoms): 1,084 s on 16 vCPUs (Intel Xeon).", "r²SCAN single point in our DFT code, 12 runs (2 to 255 atoms): 3 to 870 s each on 16 vCPUs (AMD EPYC).", "r²SCAN single point in our DFT code, 9 runs (254 to 508 atoms): 424 to 788 s each on 32 vCPUs (AMD EPYC, Intel Xeon).", "HSE06 single point in our DFT code, 8 runs (254 atoms): 147 to 506 s each on 32 vCPUs (AMD EPYC, Intel Xeon).", "r²SCAN relaxation in our DFT code, 3 runs (508 atoms): 870 to 963 s each on 32 vCPUs (AMD EPYC).", "r²SCAN band edges of a bulk crystal in our DFT code, 2 runs (2 atoms): 5 s each on 16 vCPUs (AMD EPYC).", "HSE06 band edges of a bulk crystal in our DFT code (2 atoms): 7 s on 16 vCPUs (AMD EPYC)."]}